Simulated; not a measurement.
{"formula": "C17H17N3", "space_group": "P-1", "property": "band gap", "method": {"name": "HSE06, without phonons or spin–orbit coupling, but for the values that name the coupling", "program": "dft", "known_error": "In our tests on crystals of molecules or rare-gas atoms, HSE06's gap was 2 to 4.6 eV narrower than our G₀W₀'s and 3.8 narrower than one measured band gap, though 0.3 above one edge of absorption."}, "notes": ["Coordinates of k are in the reciprocal axes of the conventional cell."], "structure": {"cell": {"a": 5.549, "b": 8.753, "c": 14.334, "alpha": 103.15, "beta": 98.75, "gamma": 94.24}, "sites": [["C", "2i", 0.0106, 0.487, 0.3076], ["C", "2i", 0.0554, 0.6058, 0.3995], ["C", "2i", 0.0775, 0.1818, 0.4871], ["C", "2i", 0.1221, 0.2948, 0.5749], ["C", "2i", 0.1439, 0.8332, 0.5764], ["C", "2i", 0.1751, 0.3732, 0.9377], ["C", "2i", 0.2102, 0.5869, 0.7482], ["C", "2i", 0.2411, 0.087, 0.9149], ["C", "2i", 0.278, 0.6223, 0.4631], ["C", "2i", 0.2577, 0.8761, 0.2814], ["C", "2i", 0.2931, 0.2322, 0.8929], ["C", "2i", 0.3214, 0.7347, 0.5512], ["C", "2i", 0.3089, 0.8015, 0.9028], ["C", "2i", 0.3569, 0.9572, 0.877], ["C", "2i", 0.4587, 0.2429, 0.83], ["C", "2i", 0.4274, 0.8872, 0.2108], ["C", "2i", 0.4774, 0.029, 0.1853], ["H", "2i", -0.0034, 0.3782, 0.8944], ["H", "2i", 0.1158, 0.0774, 0.965], ["H", "2i", 0.2889, 0.4831, 0.943], ["H", "2i", 0.1384, 0.9701, 0.2861], ["H", "2i", 0.1792, 0.9217, 0.6449], ["H", "2i", 0.2147, 0.1036, 0.4689], ["H", "2i", 0.1432, 0.763, 0.2613], ["H", "2i", 0.2248, 0.8148, 0.9678], ["H", "2i", 0.144, 0.3694, 1.0106], ["H", "2i", 0.2936, 0.3044, 0.6248], ["H", "2i", 0.3992, 0.5787, 0.7389], ["H", "2i", 0.3616, 0.8861, 0.3544], ["H", "2i", 0.4152, 0.5456, 0.4427], ["H", "2i", 0.3827, 0.1294, 0.213], ["H", "2i", 0.4939, 0.7447, 0.6006], ["H", "2i", 0.4801, 0.7498, 0.9155], ["H", "2i", 0.503, 0.3555, 0.8129], ["N", "2i", 0.0975, 0.3227, 0.1815], ["N", "2i", 0.1466, 0.6865, 0.8245], ["N", "2i", 0.1938, 0.4281, 0.2617]], "relaxed_in": "r²SCAN+rVV10", "starting_structure": "a measured one from the Crystallography Open Database"}, "values": {"band_gap_eV": 4.44, "gap_type": "indirect, but nearly direct", "valence_top_at": "Γ", "conduction_bottom_at": "zone-boundary point k = (0.5, 0, −0.5)", "least_direct_gap_eV": 4.46, "least_direct_gap_at": "zone-boundary point k = (0.5, 0, −0.5)", "band_gap_with_spin_orbit_eV": 4.44}, "ground_state": {"method": "r²SCAN+rVV10", "program": "dft", "energy_above_hull_meV_per_atom": 179, "band_gap_eV": 3.7, "magnetic_order": "none"}, "notes_on_the_results": {"notes": ["Spin–orbit coupling doesn't change the gap in r²SCAN on this structure, and so is taken not to change HSE06's.", "The remaining notes are on the crystal's structure and ground state.", "Its volume ends 8% smaller than in the measured structure from which it began. The calculation leaves out thermal and zero-point expansion."]}, "run_times": {"this_property": ["HSE06 single point with band energies (74 atoms, 12 k-points, bands at 4 k-points): 36 s on 32 vCPUs (Intel Xeon).", "r²SCAN single point, 2 runs (74 atoms): 8 s (20 k-points) and 19 s (80 k-points) on 16 vCPUs (AMD EPYC).", "r²SCAN single point with band energies, 3 runs (74 atoms, 20 k-points): from 10 s (bands at 15 k-points) to 30 s (bands at 31 k-points) on 16 vCPUs, summing to 64 s.", "r²SCAN+SOC single point with band energies (74 atoms, 20 k-points, with a search for the band edges over many further k-points): 20 s on 16 vCPUs (AMD EPYC).", "Together these used 49 vCPU-minutes.", "Of these, the runs added for a study of the band edges with spin–orbit coupling (methods run: r²SCAN, r²SCAN+SOC) used 30 vCPU-minutes.", "A calculation may also rest on runs that weren't added for it."]}}